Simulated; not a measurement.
{"formula": "Tl3YI6", "space_group": "C2", "property": "electric field gradients and quadrupole couplings", "method": {"name": "r²SCAN+rVV10", "program": "dft", "known_error": "In our tests on 74 crystals, 83 quadrupole couplings of various elements lay typically 10% from the measured ones, and within 25% four times in five, though small ones can be far off."}, "notes": ["The gradients are for atoms at rest. Vzz is the tensor's principal value of largest size. A coupling is the size of eQVzz/h, for the isotope's tabulated quadrupole moment Q (Stone, IAEA, INDC(NDS)-0833, 2021). A site's number counts its element's sites in the structure's order.", "Spin–orbit coupling is left out, which can move the gradients at and beside Tl and I. In our tests it moved some heavy elements' by next to nothing, and Bi's in Bi₂Se₃ by over half.", "We haven't compared a gradient at Tl1, Tl2 and Tl3 with measurement, so the known error doesn't cover it.", "The remaining notes are on the crystal's structure and ground state.", "The gap of a halide in r²SCAN+rVV10 is typically 25 to 35% too narrow, by our tests.", "With spin–orbit coupling a gap in r²SCAN+rVV10 is usually too narrow, so it needn't be nearer the real one than the gap without."], "structure": {"cell": {"a": 8.304, "b": 14.623, "c": 7.904, "beta": 112.82}, "sites": [["Tl", "2a", 0, 0, 0], ["Tl", "2a", 0, 0.3413, 0], ["Tl", "2b", 0, 0.8461, 0.5], ["Y", "2a", 0, 0.6691, 0], ["I", "4c", 0.2145, 0.6677, 0.763], ["I", "4c", 0.2436, 0.8137, 0.2461], ["I", "4c", 0.2358, 0.5255, 0.2515]], "relaxed_in": "r²SCAN+rVV10", "starting_structure": "a calculated one, made by putting other elements into a structure from the Materials Project or the Crystallography Open Database and relaxing it with the learned potential PET-OMat"}, "values": {"sites": {"Tl1": {"Vzz_1e21_V_per_m2": 3.64, "asymmetry": 0.46}, "Tl2": {"Vzz_1e21_V_per_m2": 3.52, "asymmetry": 0.35}, "Tl3": {"Vzz_1e21_V_per_m2": 4.86, "asymmetry": 0.5}, "Y": {"Vzz_1e21_V_per_m2": 0.47, "asymmetry": 0.26}, "I1": {"Vzz_1e21_V_per_m2": -11.0, "asymmetry": 0.24, "Vzz_axis": "at 83° to its shortest bond (to Y)", "isotope": "127I", "quadrupole_coupling_size_MHz": 183, "highest_NQR_line_MHz": 54.3}, "I2": {"Vzz_1e21_V_per_m2": -8.79, "asymmetry": 0.15, "Vzz_axis": "at 87° to its shortest bond (to Y)", "isotope": "127I", "quadrupole_coupling_size_MHz": 146, "highest_NQR_line_MHz": 43.7}, "I3": {"Vzz_1e21_V_per_m2": 13.7, "asymmetry": 0.12, "Vzz_axis": "towards a neighbouring Y", "isotope": "127I", "quadrupole_coupling_size_MHz": 227, "highest_NQR_line_MHz": 68.0}}}, "ground_state": {"method": "r²SCAN+rVV10", "program": "dft", "energy_above_hull_meV_per_atom": 42, "magnetic_order": "none"}, "notes_on_the_results": {"notes": ["By Löwdin's projections, I1's p orbital along the axis of Vzz holds 1.81 electrons, and the two across it 1.73 each on average; I2's p orbital along the axis of Vzz holds 1.80 electrons, and the two across it 1.74 each on average; I3's p orbital along the axis of Vzz holds 1.70 electrons, and the two across it 1.80 each on average. These counts move charge from anions to cations, so they compare only between sites with like neighbours, and to about 0.03 electron. In our tests an imbalance of under 0.2 electron followed the gradient poorly.", "The remaining notes are on the crystal's structure and ground state.", "Another structure of this formula, one built by analogy with a form of Tl₃BiI₆, in space group P2_1/c, lies 34 meV per atom below the crystal."]}, "run_times": {"this_property": ["r²SCAN+rVV10 single point with electric field gradients (10 atoms, 108 k-points): 23 s on 16 vCPUs (Intel Xeon).", "r²SCAN+rVV10 single point (10 atoms, 108 k-points): 43 s on 16 vCPUs (Intel Xeon).", "Together these used 18 vCPU-minutes."]}}